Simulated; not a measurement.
{"formula": "Ba2H3I", "space_group": "P-3m1", "property": "orbital make-up of the electronic states", "method": {"name": "r²SCAN, with Löwdin's projections of the states", "program": "our DFT code", "known_error": "In our tests on 61 crystals, our DFT code and VASP agreed within 0.05 eV on a centre and 1 point on a share nine times in ten, but another choice of orbitals often changes a share by 10 to 60% of itself, and typically moves a centre by 0.1 eV, or by 0.3 for an early metal's d and 0.7 for a metal's p."}, "notes": ["Our DFT code projects the states on free atoms' orbitals, made orthogonal by Löwdin's method, and our own script averages over energy, so counts and shares are approximate.", "A shell's centre is the mean energy of the middle 80% of its filled states, over all its element's atoms, and its marks are the means around their 10% and 90% points. Its count includes its share of the bonds, so a formally empty shell has one too.", "Energies are from the valence-band top, and states are counted down to −12 eV, or −17 for Ba 5p and I 5p. A shell may have gaps between its marks, so its centre is a mean and needn't be a level. Weight in a distant band can pull a mark far out, and the centre too.", "The shares of the highest filled and the lowest empty state are means over any states that are degenerate with them. Those within 0.3 eV can differ, since a flatter band nearby can outweigh that state.", "The rest of the states lies in shells that aren't named, such as most elements' outer s, or in no orbital, as between the atoms. Most metals' empty p shells aren't projected on, so their neighbours' counts and shares take in part of that weight.", "The empty d shell of Ba is projected on for the shares, and not for the counts.", "The d shell of Ba is wide enough to take in part of the neighbours' states, so its weight in the filled states can be too high.", "These states are calculated without spin–orbit coupling, which would split Ba 5p and I 5p.", "The remaining notes are on the crystal's structure and ground state.", "The gap in r²SCAN is typically 20 to 30% too narrow, by our tests."], "structure": {"cell": {"a": 4.511, "c": 8.094}, "sites": [["Ba", "2d", "1/3", "2/3", 0.184], ["H", "1a", 0, 0, 0], ["H", "2d", "1/3", "2/3", 0.8564], ["I", "1b", 0, 0, 0.5]], "relaxed_in": "r²SCAN", "starting_structure": "a calculated one from the Materials Project"}, "values": {"filled_shells": {"Ba 5p": {"electrons_per_atom": 6.0, "centre_eV": -12.73, "lower_mark_eV": -13.2, "upper_mark_eV": -12.4}, "H 1s": {"electrons_per_atom": 1.6, "centre_eV": -1.9, "lower_mark_eV": -2.6, "upper_mark_eV": -1.1}, "I 5p": {"electrons_per_atom": 5.7, "centre_eV": -3.07, "lower_mark_eV": -3.7, "upper_mark_eV": -2.3}}, "shares_within_0.3_eV_of_the_valence_band_top_percent": {"H 1s": 88, "Ba 5d": 8, "I 5p": 1, "the rest": 3}, "shares_within_0.3_eV_of_the_conduction_band_bottom_percent": {"Ba 5d": 83, "H 1s": 1, "I 5p": 1, "the rest": 16}, "shares_of_the_highest_filled_state_percent": {"H 1s": 96, "the rest": 4}, "shares_of_the_lowest_empty_state_percent": {"Ba 5d": 85, "the rest": 14}}, "ground_state": {"method": "r²SCAN", "program": "our DFT code", "energy_above_hull_meV_per_atom": 0, "magnetic_order": "none"}, "notes_on_the_results": {"notes": ["The highest energy at which Ba 5p holds most of the states is −12.14 eV, and the next band begins 7.85 eV above that."]}, "run_times": {"this_property": ["Our DFT code, r²SCAN single point with density of states, 2 runs (6 atoms, 147 k-points, 1,372-point k-mesh for the density of states): 13 to 14 s each on 4 vCPUs (AMD EPYC).", "Of these, the runs added for the analysis of the shells (methods run: r²SCAN) used 52 vCPU-seconds.", "Of these, the runs added for the analysis of the band edges (methods run: r²SCAN) used 56 vCPU-seconds.", "A calculation may also rest on runs that weren't added for it."]}}